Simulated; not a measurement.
{"formula": "MgZn3Se4", "space_group": "P-43m", "property": "vacancy", "of": {"defect": "Mg vacancy", "charge": 0}, "method": {"name": "r²SCAN supercell, relaxed in a fixed cell", "program": "dft", "known_error": "In 25 pure metals the vacancy's energy was 0.3 eV from the measured one on average and up to 1.1 eV off, and five vacancies other than O's in compounds with a gap were 0.2 to 1.1 eV too low; no alloy or metallic compound was checked, and of magnetic compounds only two oxides, whose O vacancies were 0.3 and 0.9 eV too high."}, "notes": ["It is in a supercell of 64 atoms that repeats every 11.5 Å.", "In the compound the chemical potential of Mg is at most its element's, and wherever it is lower, the vacancy costs less by as much.", "Only the neutral defect was calculated, though in a crystal with a gap a charged one may cost less.", "The remaining notes are on the crystal's structure and ground state.", "The gap in r²SCAN is typically 20 to 30% too narrow, by our tests."], "caution": "Some of these results are doubtful; see the notes after them.", "structure": {"cell": {"a": 5.738}, "sites": [["Mg", "1a", 0, 0, 0], ["Zn", "3c", 0, 0.5, 0.5], ["Se", "4e", 0.2562, 0.2562, 0.2562]], "relaxed_in": "r²SCAN", "starting_structure": "an ordered model of a disordered alloy, made by putting other elements into a structure from the Materials Project or the Crystallography Open Database and relaxing it with the learned potential PET-OMat"}, "values": {"formation_energy_with_its_atom_put_in_its_element_eV": 5.13, "element_as": "hcp Mg (space group P6_3/mmc)", "change_of_net_moment_muB": 0.0}, "ground_state": {"method": "r²SCAN", "program": "dft", "energy_above_hull_meV_per_atom": 14, "magnetic_order": "none"}, "notes_on_the_results": {"notes": ["With no atom moved, it would take 5.34 eV in a run without spin, and perhaps far less with spin.", "Relaxing moves the nearest atoms: 4 Se by 0.17 to 0.56 Å inwards. The only distance that shortens by 0.4 Å or more, to under 3.6 Å, is Se–Se, from 4.16 to 2.43 Å.", "The crystal's gap in r²SCAN is 2.13 eV, and the vacancy leaves no level deep in it, and no free electrons or holes. Its empty levels lie down to about 0.2 eV under the conduction band, and its filled levels lie up to about 0.1 eV above the valence band.", "A learned potential (PET-OMat) gave DFT its first guess, and found no other low minimum by pushing the atoms around this vacancy. A further starting structure for DFT had a new bond between two of the vacancy's anions. That gave the lowest form. Also relaxed: the same site from its first guess, 0.01 eV higher (its largest move is Se's 0.17 Å)."]}, "run_times": {"this_property": ["The learned potential PET-OMat, relaxations of a supercell with a vacancy (63 atoms, 1 defect position): 28 s on 16 vCPUs (Intel Xeon).", "r²SCAN relaxation in a fixed cell, 4 runs (4 k-points): from 20 s (63 atoms, 4 steps) to 38 s (64 atoms, 6 steps) on 16 vCPUs (AMD EPYC), summing to 2.0 min.", "r²SCAN single point, 6 runs: from 4 s (8 atoms, 32 k-points) to 73 s (63 atoms, 4 k-points, spin-polarised) on 4 vCPUs (AMD EPYC), summing to 4.4 min.", "r²SCAN single point, 6 runs (63 atoms): from 34 s (4 k-points, spin-polarised) to 76 s (3×3×3 k-mesh) on 16 vCPUs (AMD EPYC), summing to 4.9 min.", "Together these used 2.3 vCPU-hours.", "Its runs, timed or not, include those on the perfect crystal, but not any shared ones behind its element's energy."]}}